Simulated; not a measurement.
{"formula": "CePO4", "space_group": "P2_1/c", "property": "relaxed structure and formation energy", "method": {"name": "r²SCAN+U (U = 1 eV on Ce)", "program": "dft", "known_error": "On oxides and halides of Ce and uranium in our tests, it missed measured formation enthalpies by 0.04 eV per atom on average."}, "notes": ["A learned potential took the relaxation's first steps, and DFT finished it. No distortion of lower symmetry was looked for, except any that an order of spins or orbitals brings, so the crystal may be unstable against one.", "The hull is built from a list of measured and predicted phases of these elements, in the same method. Most of those were relaxed by a learned potential and then loosely by DFT, which in a few left the potential's cell as it was.", "The energies of the metals with a U, and of O₂, F₂ and Cl₂, each have a shift that is fitted to measured formation enthalpies.", "A label such as O1 counts that element's sites, in the structure's order.", "The formation energy is relative to Ce's fitted energy, black P (measured enthalpies usually start from red P or else from white P, which lies higher) and O₂'s fitted energy.", "The electrons with a U may settle in several states, and this is the lowest that a search found in this cell. The moment on Ce is the spin alone, without the orbital moment, which opposes the spin and is usually larger.", "In our tests on UO₂, CeO₂ and CeF₃, the gap in r²SCAN+U was about 1 to 3 eV too narrow (against the measured gaps in Chen and Kaltsoyannis, J. Phys. Chem. C 126, 11426, 2022; Lukens et al., Chemical Science, 2023; and Itoh et al., Journal of Luminescence, 2009).", "r²SCAN+U can choose the wrong magnetic order, or give one to a crystal that really has none."], "caution": "Some of these results are doubtful; see the notes after them.", "structure": {"cell": {"a": 6.478, "b": 7.049, "c": 8.223, "beta": 126.26}, "sites": [["Ce", "4e", 0.1841, 0.1594, 0.2846], ["P", "4e", 0.3069, 0.6632, 0.1946], ["O", "4e", 0.1158, 0.6691, 0.6174], ["O", "4e", 0.1926, 0.5065, 0.2495], ["O", "4e", 0.3318, 0.6058, 0.0261], ["O", "4e", 0.4186, 0.2141, 0.1284]], "relaxed_in": "r²SCAN+U (U = 1 eV on Ce)", "before_relaxation": {"source": "a measured one from the Crystallography Open Database", "space_group": "P2_1/c", "cell": {"a": 6.465, "b": 7.016, "c": 8.215, "beta": 126.52}, "sites": [["Ce", "4e", 0.1817, 0.1591, 0.2818], ["P", "4e", 0.3077, 0.6635, 0.1953], ["O", "4e", 0.1171, 0.668, 0.6189], ["O", "4e", 0.195, 0.5055, 0.2492], ["O", "4e", 0.3297, 0.6054, 0.0255], ["O", "4e", 0.416, 0.2164, 0.1268]]}}, "values": {"formation_energy_eV_per_atom": -3.373, "energy_above_hull_meV_per_atom": 0, "band_gap_eV": 1.93, "gap_is_direct": true, "least_direct_gap_eV": 1.93, "density_g_per_cm3": 5.16, "volume_Å3_per_atom": 12.62, "magnetic_order": "ferromagnetic", "kind_of_order_is_decided_in_this_method": false, "net_moment_μB_per_formula_unit": 1.0, "dimensions_of_bonding": 3, "is_polar": false, "nearest_neighbours_Å": {"P–O": 1.53, "Ce–O": 2.45}, "neighbours": {"Ce": "9 O at 2.45 to 2.78 Å [1 more O at 3.22 Å]", "P": "4 O (1 at 1.53, 2 at 1.54 and 1 at 1.55 Å)", "O1": "1 P at 1.55 Å and 3 Ce (1 at 2.59, 1 at 2.67 and 1 at 2.78 Å)", "O2": "1 P at 1.54 Å and 2 Ce at 2.47 and 2.53 Å", "O3": "1 P at 1.54 Å and 2 Ce at 2.47 and 2.57 Å", "O4": "1 P at 1.53 Å and 2 Ce at 2.45 and 2.53 Å"}, "lowest_mixture_of_other_formulas": [{"formula": "Ce2P4O13", "space_group": "C2/c", "share_of_atoms": 0.756, "formation_energy_eV_per_atom": -2.987, "structure_is_by_analogy": true}, {"formula": "Ce7O12", "space_group": "R-3", "share_of_atoms": 0.236, "formation_energy_eV_per_atom": -3.819, "structure_is_from": "the Materials Project"}, {"formula": "P", "share_of_atoms": 0.007}], "energy_above_that_mixture_meV_per_atom": -213}, "measured": ["Measured at an unlisted temperature: a = 6.465 Å, b = 7.016 Å, c = 8.215 Å and β = 126.52° (Ni et al., American Mineralogist 80, 21, 1995; COD 9001648). The relaxed volume is 1.1% larger. In the measured cell, the relaxed fractional coordinates put every atom within 0.03 Å of its measured place.", "The measured enthalpy of formation is −3.392 ± 0.016 eV per atom, at 298 K, by high-temperature drop solution calorimetry, taken here to be of the form with space group P2_1/c (Shelyug et al., Frontiers in Chemistry, 2018). Measured enthalpies take phosphorus as white or red, and white lies well above the black form that is calculated.", "The measured bulk modulus is 121 GPa, on a polycrystal (quoted by Chong et al., RSC Advances, 2024).", "The measured isotropic shear modulus is 58 GPa, on a polycrystal (quoted by Chong et al., RSC Advances, 2024).", "The measured isotropic Young's modulus is 150 GPa, on a polycrystal (quoted by Chong et al., RSC Advances, 2024).", "The measured melting point is 2318 K (quoted by Chong et al., RSC Advances, 2024).", "The measured heat capacity is 17.73 J/(K·mol of atoms), at 298 K (quoted by Chong et al., RSC Advances, 2024).", "The measured mean linear thermal expansion is 9.9 × 10⁻⁶/K, from 293 to 1,273 K (quoted by Chong et al., RSC Advances, 2024).", "A measured enthalpy of formation is usually for about 298 K, and from the elements in their standard states. It includes zero-point motion and the heat that the compound and its elements take up from 0 K, which a calculated formation energy leaves out.", "Measured: density 5.22 g/cm³ (monazite).", "Measured: density 5.22 g/cm³ (298 K).", "Measured: formation enthalpy -464.6 kcal/mol (monazite).", "Measured: formation enthalpy -1942.6 kJ/mol (monazite, 298 K).", "Measured: formation enthalpy -1964 kJ/mol (powder, 298 K, oxide melt solution calorimetry).", "Measured: volume 12.45 Å³/atom (diffraction).", "Measured: volume 12.48 Å³/atom (diffraction)."], "notes_on_the_results": {"notes": ["One compound that might be among its lowest competing phases, Ce₁₆O₂₇ (from the Materials Project, space group P1, with 86 atoms in its primitive cell), went uncalculated, so the energy above the hull may be too low.", "The lowest orders that were compared lie within 1 meV per magnetic atom of each other, so in this method the crystal would order only below about 10 K, if at all, unless other pairs of spins couple more strongly.", "Through its 9 O, Ce shares edges with 6 Ce and 2 P, and corners with 5 P. Through its 4 O, P shares edges with 2 Ce, and corners with 5 Ce.", "Another structure of this formula, one from the Materials Project in space group P2_1/c too but with its atoms arranged differently, lies 6 meV per atom above the crystal.", "The relaxed crystal is itself among the listed phases, one from the Materials Project, and the Materials Project or the COD lists a sample in its space group.", "The magnetic order is undecided, since the lowest states are too close to rank with confidence.", "The gap depends on the order: in r²SCAN+U and on the same k-points, another state, with opposed spins and no net moment, has a gap that is 0.07 eV wider.", "Occupations of the f shells' natural orbitals, out of 1 for each spin, with U = 1 eV on Ce: Ce, majority 1.00, 0.02 × 3, 0.01 × 3 and minority 0.02 × 2, 0.01 × 4, 0.00.", "The band gap is direct, at the zone-boundary point k = (0.5, 0, 0). Both edges of the gap belong to the majority spin. The valence bands are as high at a point near k = (0.5, 0.33, −0.03), to within 0.01 eV. Here k is in the reciprocal axes of the conventional cell."]}, "run_times": {"relaxation_and_ground_state": ["The learned potential PET-MAD, first guess at the structure, which DFT may not use (24 atoms): 14 s on 4 vCPUs (AMD EPYC).", "r²SCAN+U single point, 20 runs (spin-polarised): from 19 s (24 atoms, 36 k-points, light settings) to 3.3 min (24 atoms, 126 k-points) on 16 vCPUs (AMD EPYC), summing to 18 min.", "r²SCAN+U single point, 3 runs (24 atoms, light settings): from 38 s (36 k-points) to 40 s (3×3×3 k-mesh, spin-polarised) on 4 vCPUs (AMD EPYC), summing to 1.9 min.", "r²SCAN+U search for the lowest filling of the orbitals, 2 runs (24 atoms, 8 k-points, spin-polarised, light settings): 37 s to 4.6 min each on 4 vCPUs (AMD EPYC).", "r²SCAN+U relaxation (24 atoms, 36 k-points, spin-polarised, 7 steps): 3.3 min on 16 vCPUs (AMD EPYC).", "r²SCAN+U single point with band energies, 2 runs (24 atoms, 126 k-points, spin-polarised): 63 s (bands at 32 k-points) and 71 s (bands at 100 k-points) on 16 vCPUs (AMD EPYC).", "Together these used 6.9 vCPU-hours."]}}